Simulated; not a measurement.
{"property": "adsorption energy", "adsorbate": "N", "adsorbate_name": "nitrogen atom", "adsorbate_formula": "N", "surface": "bare Ag(111)", "series": ["Adsorption of single atoms on bare Ag(111), changing the element", "Adsorption of NHx on bare Ag(111), changing the number of H", "Adsorption of N on the close-packed faces of bare metals, changing the metal"], "definition": "The energy of the slab with one adsorbate, less those of the relaxed clean slab and the free adsorbate, so that a negative one means binding. It has no zero-point, thermal or spin–orbit term.", "method": "Plane-wave PAW DFT, with a dipole correction and Gaussian smearing of 0.2 eV, extrapolated to none. r²SCAN+rVV10 relaxed the slabs at a cutoff of 570 eV with a shifted 2×2 mesh, and their energies are single points with a shifted 4×4 mesh. rev-vdW-DF2, vdW-DF2 and RPBE each relaxed the lowest structure and its references again, with no search of its own (so a looser form may be lower in it) and with the slab scaled to its own lattice, at 510 eV (570 for vdW-DF2). The free adsorbate is in a box, at Γ with 0.01 eV of smearing. The DFT code's cutoffs are the middle of a smooth edge, and its single points have its search for lower electronic states. The slab's runs have no spin, and that with the adsorbate was tested for a magnetic state.", "slab": "The slab was cut from the bulk crystal, with 4 atomic layers. The lowest 2 are held at the bulk's places. Its cell has 64 Ag, and one adsorbate on one side, which is 0.87 per nm².", "search": "The learned potential PET-MAD with D3 and another learned potential proposed poses from 128 starts and 8 further moves. DFT took a few steps in 2 trials, and went on to relax 2. The search didn't look for reactions with the surface or for sites beneath it, which may lie lower. Starts were put in contact, so a barrier may lie between the gas and a structure here.", "known_errors": "Against 21 measured energies of atoms, CH₃, CO and NO on late transition metals, most at a higher coverage than ours, r²SCAN+rVV10 failed our check. It missed them by 0.55 eV on average (23% of their mean), always binding too strongly, and changes between like cases by 0.14 eV (38%). The other methods' errors in the energies were 20% in rev-vdW-DF2, 8% in vdW-DF2 and 8% in RPBE. For CO and NO alone r²SCAN+rVV10's error was 51%, and it put CO on another site on 4 of 5 metals where it is measured on top. Against the RPA on its own structures, on Cu, Ru, Mo and TiN, r²SCAN+rVV10 bound molecules more strongly by 0.42 eV on average (44%, in 38 cases), and atoms and radicals by 0.45 eV (12%, in 17). rev-vdW-DF2 did so by 21% and 13%. In 70 random cases, two searches that were at least as thorough as this one differed by over 0.05 eV in five (by up to 1.2 eV, or about 50%), and in a sixth only one of them found a minimum with the molecule whole. So a lower structure is missed in a few per cent or more. In 25 cases, 1.3 to 2 times the area moved the energy by 0.02 eV on average (1%), and 0.19 at most. On ten metallic faces two more held layers moved CO's and O's energies by 0.06 eV on average (2%), and by 0.13 at most.", "adsorption_energy_eV": {"r²SCAN+rVV10": -1.89, "rev-vdW-DF2": -2.31, "vdW-DF2": -2.03, "RPBE": -1.87}, "agreement": "The 4 functionals agree on the sign. They span 0.44 eV, or 23% of r²SCAN+rVV10's value.", "the_same_from_half_of_N2_eV": {"r²SCAN+rVV10": 2.9, "rev-vdW-DF2": 2.85, "vdW-DF2": 3.09, "RPBE": 3.19}, "in_r²SCAN+rVV10": {"geometry": {"about": "A bond here is a distance within 0.4 Å of the sum of two covalent radii, or 0.3 Å with H.", "binding": "It is bonded to 3 Ag of the surface, in a hollow with no atom of the next layer beneath it.", "bonds_to_the_surface": {"adsorbate N to surface Ag": {"ang": [2.07, 2.07, 2.07], "bond_index_ICOBI": [0.44, 0.44, 0.44]}}, "height_of_its_lowest_N_over_the_outermost_Ag_ang": 1.13, "largest_move_in_the_slab_but_for_H_ang": {"Ag": 0.13}, "shortest_distance_to_its_periodic_images_ang": 11.53}, "parts_of_the_energy_eV": {"straining_the_slab": 0.11, "joining_the_two_in_those_shapes": -2.0}, "rVV10's_term_within_the_whole_eV": -0.13, "bader_charges_e": {"net_on_the_adsorbate's_atoms": -0.83, "at_its_closest_bonds_before_and_after": {"surface Ag": [-0.02, 0.17]}}, "work_function_clean_and_covered_eV": [4.51, 4.8], "d_band_centre_of_the_clean_site_from_the_fermi_level_eV": {"Ag": -4.39}, "moments_muB": {"free_adsorbate": 3.0, "clean_slab": 0.0, "slab_with_the_adsorbate": 0.0, "of_which_on_the_adsorbate_by_hirshfeld": 0.0}, "vibrations": {"about": "Harmonic and unscaled. The slab is fixed. Modes against the surface are rough, and those under 100 cm⁻¹ aren't listed.", "adsorbed_per_cm": [397, 384, 375], "change_of_zero_point_energy_on_adsorption_eV": 0.07}, "other_relaxed_structures": [{"binding": "It is bonded to 3 Ag of the surface, in a hollow with an atom of the next layer beneath it.", "closest_bonds": ["adsorbate N to surface Ag, 2.07 Å", "adsorbate N to surface Ag, 2.07 Å"], "energy_from_the_same_zero_eV": -1.77}], "structure": {"about": "In Å, from the slab's nearest atom, with z along the outward normal.", "cell_ang": [[11.53, 0.0, 0.0], [-5.765, 9.985, 0.0], [0.0, 0.0, 24.0]], "adsorbate": ["N 1.53 -0.88 1.07"], "nearest_atoms_of_the_slab": ["Ag 0.00 0.00 0.00", "Ag 3.05 0.02 -0.01", "Ag 1.51 -2.65 -0.01", "Ag 4.42 -2.55 -0.08", "Ag 1.52 2.48 -0.06", "Ag -1.39 -2.56 -0.06", "Ag 1.53 0.77 -2.38", "Ag 0.10 -1.71 -2.38", "Ag 2.96 -1.71 -2.39", "Ag 5.87 -0.04 -0.07"]}}, "as_the_other_functionals_relaxed_it": {"rev-vdW-DF2": {"lattice_longer_by_percent": 0.8, "bond_from_its_N_to_Ag_ang": 2.07}, "vdW-DF2": {"lattice_longer_by_percent": 6.2, "bond_from_its_N_to_Ag_ang": 2.14}, "RPBE": {"lattice_longer_by_percent": 3.3, "bond_from_its_N_to_Ag_ang": 2.1}}, "orbital_levels_from_the_vacuum_eV": {"about": "An empty level within 1.2 eV of the vacuum is left out.", "r²SCAN+rVV10": {"free_adsorbate": {"highest_filled": -8.85, "lowest_empty": -3.11}}}, "runs_below": "They are those on the slab with its adsorbate, and any that ran out of memory. The references' had like inputs, and are left out with their warnings. The first steps were stopped after six on purpose, which the DFT code can call a failure.", "run_times": ["relaxations with a learned potential, and not DFT (65 atoms): 5 s on one shared H100.", "search for poses with the learned potential PET-MAD-S 1.6.0 and D3 (65 atoms): 239 s on 16 vCPUs (Intel Xeon).", "r²SCAN+rVV10 first steps from several poses in the DFT code (65 atoms): 233 s on 8 vCPUs (Intel Xeon).", "r²SCAN+rVV10 forces at displaced structures, for vibrations, in the DFT code (65 atoms): 1,055 s on 8 vCPUs (Intel Xeon).", "r²SCAN+rVV10 single point (65 atoms): 782 s on 32 vCPUs (Intel Xeon).", "r²SCAN+rVV10 single point (65 atoms): 435 s on 16 vCPUs (Intel Xeon).", "rev-vdW-DF2 relaxation (65 atoms): 60 s on 8 vCPUs (AMD EPYC).", "rev-vdW-DF2 single point (65 atoms): 73 s on 16 vCPUs (Intel Xeon).", "vdW-DF2 relaxation (65 atoms): 130 s on 8 vCPUs (AMD EPYC).", "vdW-DF2 single point (65 atoms): 106 s on 16 vCPUs (Intel Xeon).", "RPBE relaxation (65 atoms): 94 s on 8 vCPUs (AMD EPYC).", "RPBE single point (65 atoms): 53 s on 16 vCPUs (AMD EPYC)."]}